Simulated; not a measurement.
{"formula": "NaZnP", "space_group": "P4/nmm", "property": "point defect", "of": {"defect": "interstitial Na"}, "method": {"name": "r²SCAN supercell at one k-point, searched from several starting structures in PBEsol, corrected for its size, and set against HSE06's band edges", "program": "VASP 6.6.1, with our DFT code for the band edges and the permittivity, and pydefect 0.10.1 for the correction"}, "notes": ["Charges from +1 to −1 were calculated, in a supercell of 48 atoms whose images lie 10.6 Å apart. There, at one mean-value k-point, away from Γ, VASP relaxed six defect structures with PBEsol, and then, with r²SCAN, the best at each charge that the defect held. A relaxation stops, often at its first step in the second functional, once it is predicted to gain under 4 meV more in the first or 8 meV in the second, and that gain is counted. One that runs out of steps may have up to 50 meV left. The size correction (after Kumagai and Oba) uses a static permittivity of 10.8 to 18.2 by axis.", "Only its likeliest places were calculated, so a lower one may have been missed. Only the nearest neighbours are listed, so longer bonds may be left out.", "The remaining notes are on the crystal's structure and ground state.", "A real form can lie above another if it is made at high pressure or temperature. DFT can also misrank two forms, as r²SCAN puts rutile above anatase, and hcp Co above bcc.", "The gap in r²SCAN is typically 20 to 30% too narrow, by our tests."], "caution": "The crystal's structure or ground state is in some doubt; see the notes after the results.", "values": {"host_band_gap_eV": 1.77, "stable_charges": [1, 0], "transition_levels": [{"charges": "+1/0", "above_valence_band_eV": 1.75, "below_conduction_band_eV": 0.02, "kind": "shallow donor"}], "formation_energy_with_fermi_level_at_valence_band_top_eV": {"+1": 0.66, "0": 2.41}, "formation_energy_with_fermi_level_in_mid_gap_eV": 1.55, "growth_for_these_energies": {"favours_the_defect": "most", "chemical_potentials_from_elements_at_0_K_eV": {"Na": -0.26}, "in_equilibrium_with": ["solid NaZn₁₃ from the Materials Project", "solid Na₁₁Zn₂P₅ (structure by analogy)"]}, "opposite_growth": {"chemical_potentials_from_elements_at_0_K_eV": {"Na": -0.96}, "in_equilibrium_with": ["solid NaZn₄P₃ (structure by analogy)", "solid ZnP₂ from the Materials Project"], "adds_to_formation_energy_eV": 0.71}}, "structure": {"origin_choice": 2, "cell": {"a": 4.03, "c": 6.864}, "sites": [["Na", "2c", 0.25, 0.25, 0.3552], ["Zn", "2a", 0.75, 0.25, 0], ["P", "2c", 0.25, 0.25, 0.7886]], "relaxed_in": "r²SCAN", "starting_structure": "a calculated one from the Materials Project"}, "ground_state": {"method": "r²SCAN", "program": "our DFT code", "energy_above_hull_meV_per_atom": 21, "magnetic_order": "none"}, "notes_on_the_results": {"notes": ["Aligned by the mean electrostatic potential, HSE06's valence-band top lies 0.28 eV below r²SCAN's, and its conduction-band bottom 0.27 eV above r²SCAN's, whose gap is 1.21 eV with the supercell's settings. Unless it is said below, a deep level stays put while those edges move, so its depth changes by that edge's shift.", "The level (+1/0) is shallow: no deeper state of its electron was found by a search that began in PBEsol, and a hydrogen-like model with a calculated band mass of 0.27 free-electron masses binds it by roughly 0.016 eV.", "At a charge of +1, it has 4 Na at 2.66 Å and 4 P at 2.77 Å.", "From its element at 0 K, whatever else that would form, it costs 0.26 eV less.", "The remaining notes are on the crystal's structure and ground state.", "The crystal lies 21 meV per atom above another structure of this formula, one built by analogy with a form of KZnP, in space group P6_3/mmc."], "on_the_method": {"known_error": "This sort of defect wasn't checked systematically, but donors' levels deeper than 0.1 eV were 0.4 eV from measured ones on average, and anion vacancies' 0.6 eV; formation energies were 0.5 eV off for Schottky and Frenkel pairs, nearly all in halides, and a like calculation of neutral oxygen vacancies was 0.8 eV off."}}, "run_times": {"this_property": ["Our DFT code, r²SCAN single point (6 atoms, 96 k-points): 4 s on 4 vCPUs (AMD EPYC).", "Our DFT code, HSE06 single point with band energies (6 atoms, 128 k-points, bands at 3 k-points): 28 s on 16 vCPUs (AMD EPYC).", "Our DFT code, r²SCAN single point with band energies (6 atoms, 245 k-points, bands at 4 k-points): 4 s on 4 vCPUs (AMD EPYC).", "Our DFT code, r²SCAN DFPT Γ-point phonons, permittivity and Born charges with their ground state (6 atoms, 192 k-points, 1,352-point k-mesh for the density and further k-points of its own for the field's response): 36 s on 16 vCPUs (Intel Xeon).", "pydefect, finite-size charge corrections, 6 runs: 2 to 3 s each on 4 vCPUs (AMD EPYC), summing to 16 s.", "Its runs, timed or not, include those on the perfect crystal, and any on an element, but not those behind its hull of competing phases."]}}